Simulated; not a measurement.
{"formula": "Y2RhZn", "space_group": "P2_1/m", "property": "orbital make-up of the electronic states", "method": {"name": "r²SCAN, with Löwdin's projections of the states", "program": "our DFT code", "known_error": "In our tests on 61 crystals, our DFT code and VASP agreed within 0.05 eV on a centre and 1 point on a share nine times in ten, but another choice of orbitals often changes a share by 10 to 60% of itself, and typically moves a centre by 0.1 eV, or by 0.3 for an early metal's d and 0.7 for a metal's p."}, "notes": ["Our DFT code projects the states on free atoms' orbitals, made orthogonal by Löwdin's method, and our own script averages over energy, so counts and shares are approximate.", "A shell's centre is the mean energy of the middle 80% of its filled states, over all its element's atoms, and its marks are the means around their 10% and 90% points. Its count includes its share of the bonds, so a formally empty shell has one too.", "In our tests against measurement (in arXiv:1505.05245 and arXiv:2007.11150), r²SCAN put the d states of Zn and Cd 1.6 to 3.2 eV too high.", "Energies are from the Fermi level, and states are counted down to −12 eV, or −17 for Y 4d and Zn 3d. A shell may have gaps between its marks, so its centre is a mean and needn't be a level. Weight in a distant band can pull a mark far out, and the centre too.", "Densities of states are of both spins, and are converged to about 5%, except beside narrow peaks and in dips. Those at the Fermi level are averaged over about 0.1 eV, so beside a steep edge they take in its tail.", "The rest of the states lies in shells that aren't named, such as most elements' outer s, or in no orbital, as between the atoms. Most metals' empty p shells aren't projected on, so their neighbours' counts and shares take in part of that weight.", "The d shell of Y is wide enough to take in part of the neighbours' states, so its weight in the filled states and at the Fermi level can be too high."], "caution": "The crystal's structure or ground state is in some doubt; see the notes after the results.", "values": {"filled_shells": {"Y 4d": {"electrons_per_atom": 2.1, "centre_eV": -1.9, "lower_mark_eV": -4.3, "upper_mark_eV": -0.3}, "Rh 4d": {"electrons_per_atom": 8.5, "centre_eV": -2.43, "lower_mark_eV": -3.2, "upper_mark_eV": -1.6}, "Zn 3d": {"electrons_per_atom": 9.9, "centre_eV": -7.49, "lower_mark_eV": -7.5, "upper_mark_eV": -7.4}}, "states_at_the_fermi_level_per_eV_per_atom": 0.7, "mean_states_per_eV_per_atom_in_ranges_from_the_fermi_level": {"−1.5 to 0 eV": 0.51, "−0.3 to 0 eV": 0.63, "0 to 0.3 eV": 0.78, "0 to 1.5 eV": 0.85}, "shares_at_the_fermi_level_percent": {"Y 4d": 65, "Rh 4d": 9, "the rest": 26}, "states_at_the_fermi_level_per_eV_per_atom_of_its_element": {"Y 4d": 0.91, "Rh 4d": 0.25, "Zn 3d": 0.009}}, "structure": {"cell": {"a": 5.648, "b": 4.371, "c": 7.732, "beta": 111.1}, "sites": [["Y", "2e", 0.2127, 0.25, 0.4363], ["Y", "2e", 0.2287, 0.25, 0.9232], ["Rh", "2e", 0.6426, 0.25, 0.2836], ["Zn", "2e", 0.6523, 0.25, 0.7861]], "relaxed_in": "r²SCAN", "starting_structure": "a calculated one from the Alexandria database"}, "ground_state": {"method": "r²SCAN", "program": "our DFT code", "energy_above_hull_meV_per_atom": 8, "magnetic_order": "none"}, "notes_on_the_results": {"notes": ["Within 1.5 eV of the Fermi level the density of states, per eV and atom and averaged over about 0.1 eV, is highest (0.98) at +0.60 eV. Within 1.5 eV of the Fermi level it is lowest (0.30) at −1.25 eV.", "The remaining notes are on the crystal's structure and ground state.", "Learned potentials relaxed some other structures of this formula and put them higher, and DFT didn't calculate them, so one may still be lower."]}, "run_times": {"this_property": ["Our DFT code, r²SCAN single point with density of states (8 atoms, 280 k-points, 1,755-point k-mesh for the density of states): 30 s on 16 vCPUs (AMD EPYC)."]}}